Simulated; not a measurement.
{"series": "the O 1s line of O that is bonded to one Ga, one Si and one Zn at an interface, from that of the amorphous InGaZnO₄ there, by the stack", "what_changes": "the stack, and the atom's own place and strain", "about": "These values are gathered from the members' own records, and the series may have further members that aren't given here. A pair of members is compared in the methods that have both. The methods disagree on it if two put it in opposite orders, each by more than any stated margin, and it's otherwise too close to tell if one is within that margin. Signs are counted likewise. A percentage is null where the mean size is within the margin. Agreement between methods doesn't show that they're right.", "quantities": [{"quantity": "its shift, in eV", "methods_and_checks": ["XPS binding energies by ΔSCF in VASP 6.6.1, with plane waves to 420 eV and PAW potentials, in the screened hybrid HSE06, the meta-GGA r²SCAN and the GGA PBEsol, each self-consistent. A binding energy is the total energy with one core electron taken from one atom, less the ground state's, with the atoms held. The valence electrons relax about the hole. The hole is spherical and has no spin, and the other core electrons are frozen, so there are no multiplets, spin–orbit splittings, satellites or widths. The structures were relaxed beforehand in our DFT code's HSE06. The runs have the one k-point (¼, ¼, ¼). The electron leaves the cell, and the hole's periodic images are removed by this study's own solution of Komsa and Pasquarello's model, with the layers' calculated optical permittivities. That leaves a lone hole at its nearest interface, with the thick layer on each side going on for ever, and with any layer of under 8.5 Å between them as it is. No layer has free carriers. Each binding energy is calculated as a difference from the same line in a gas, and put on an absolute scale by the measured O 1s at 539.9 eV in H₂O (as given in Huang, J. Chem. Theory Comput., 20, 7990, 2024). A shift uses no measured value. The valence edge of amorphous InGaZnO₄ is its bulk's, at the layer's middle in the clean stack, in each functional's own bands, and a crystal's includes spin–orbit coupling. Its distance from this cell's last filled level is our DFT code's, with r²SCAN's for PBEsol. A measurement from the Fermi level is higher by that level's height over the edge. Against measurements, this study's HSE06 values (r²SCAN's at metals) were off on average by 0.32 eV (28.4%) in 55 shifts of atoms at interfaces or defects (with the right sign in 50 of the 51 of 0.3 eV or more), 0.33 eV (12.1%) in 16 shifts between layers (with the right sign in 16 of the 16 of 0.3 eV or more) and 0.42 eV (42% of a typical shift of 1 eV) in 38 lines counted from another element's or from a metal's Fermi level. Our marks are 25% with nine right signs in ten for each of the first two groups, and 0.5 eV for the third. By those, the first misses. Without GeO₂'s values, whose miss led us to change Ge's PAW file, the first group was 0.29 eV (26.6%) off, and the first misses. 49 more measured values have no calculated one. A measured peak's assignment to a bonding is itself often inferred, and some were measured on another shell, as Ga's and Ge's 3d. Of the shifts in the first two groups, O's 12 were 0.50 eV (32.1%) off. As a test of the frozen core, HSE06's shifts between gas molecules were set against all-electron ΔSCF in PySCF: O 1s was, on average over 15 shifts, 0.02 eV (1%) off. Each value is one atom's, in one small model, and atoms of one bonding differ by a few tenths of an eV in a glass. The core is frozen but for the hole."], "members": [{"member": "O198 in a stack of amorphous SiO₂ on amorphous InGaZnO₄, 0.5 Å into the amorphous InGaZnO₄ from interface 2", "HSE06": 1.32, "r²SCAN": 1.31, "PBEsol": 1.22}, {"member": "O245 in a stack of amorphous SiO₂ on amorphous InGaZnO₄, 0.2 Å into the amorphous InGaZnO₄ from interface 1", "HSE06": 0.5, "r²SCAN": 0.53, "PBEsol": 0.48}], "agreement": {"margin": 0.1, "all methods": {"on_each_member's_sign": {"agree": 2, "disagree": 0}, "on_each_pair's_order": {"agree": 1, "disagree": 0}}, "r²SCAN against HSE06": {"on_each_member's_sign": {"agree": 2, "disagree": 0}, "on_each_pair's_order": {"agree": 1, "disagree": 0}, "mean_difference": 0.01, "mean_absolute_difference_as_percent_of_the_mean_size": 2.2, "mean_absolute_difference_in_changes_between_members_as_percent_of_their_mean_size": 4.9}, "PBEsol against HSE06": {"on_each_member's_sign": {"agree": 2, "disagree": 0}, "on_each_pair's_order": {"agree": 1, "disagree": 0}, "mean_difference": -0.06, "mean_absolute_difference_as_percent_of_the_mean_size": 6.6, "mean_absolute_difference_in_changes_between_members_as_percent_of_their_mean_size": 9.8}}}]}